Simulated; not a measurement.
{"formula": "ScAl3C3", "space_group": "P6_3/mmc", "property": "electronic permittivity and Born charges", "method": {"name": "HSE06 perturbation theory, with the ions held, on the structure from r²SCAN", "program": "dft", "known_error": "In our tests of HSE06 on 19 crystals without moments, the electronic permittivity was typically 2% from the measured one, and at worst 35% too low."}, "notes": ["The indices and the reflectance, at normal incidence, hold well below the gap and above the vibrations, and the polarisability is by Clausius and Mossotti's relation. A single permittivity is a mean over directions, and the single index and the reflectance follow from the mean electronic permittivity. The principal indices are listed lowest first, and the birefringence is their spread.", "Tensors have x along a and y in the plane of a and b, and a Born tensor is that of the atom at its site's listed position, with a row for each direction of the field. An element's sites are numbered in the structure's order.", "The structure's stability wasn't tested in HSE06.", "The remaining notes are on the crystal's structure and ground state.", "In an intermetallic compound, boride, carbide or silicide of a transition metal, the gap in r²SCAN can be too wide as well as too narrow."], "caution": "Some of these results are doubtful; see the notes after them.", "values": {"electronic_permittivity": 9.06, "refractive_index": 3.01, "principal_refractive_indices": [2.949, 2.949, 3.126], "birefringence": 0.177, "reflectance_below_the_gap": 0.251, "electronic_polarisability_Å3_per_formula_unit": 14.1, "electronic_permittivity_tensor": [[8.7, 0, 0], [0, 8.7, 0], [0, 0, 9.77]], "born_charges_e": [{"site": "Sc", "mean": 3.55, "tensor": [[3.8, 0, 0], [0, 3.8, 0], [0, 0, 3.05]]}, {"site": "Al1", "mean": 2.85, "tensor": [[2.36, 0, 0], [0, 2.36, 0], [0, 0, 3.83]]}, {"site": "Al2", "mean": 2.45, "tensor": [[2.25, 0, 0], [0, 2.25, 0], [0, 0, 2.83]]}, {"site": "C1", "mean": -3.37, "tensor": [[-2.75, 0, 0], [0, -2.75, 0], [0, 0, -4.61]]}, {"site": "C2", "mean": -3.96, "tensor": [[-3.96, 0, 0], [0, -3.96, 0], [0, 0, -3.97]]}]}, "structure": {"cell": {"a": 3.346, "c": 16.722}, "sites": [["Sc", "2a", 0, 0, 0], ["Al", "2c", "1/3", "2/3", 0.25], ["Al", "4f", "1/3", "2/3", 0.6295], ["C", "2d", "1/3", "2/3", 0.75], ["C", "4f", "1/3", "2/3", 0.0869]], "relaxed_in": "r²SCAN", "starting_structure": "a measured one from the Crystallography Open Database"}, "ground_state": {"method": "r²SCAN", "program": "dft", "energy_above_hull_meV_per_atom": 0, "magnetic_order": "none"}, "notes_on_the_results": {"notes": ["Where the gap without exact exchange is narrow or closed, as it is here, HSE06's electronic permittivity can be far off."]}, "run_times": {"this_property": ["HSE06 single point (14 atoms, 54 k-points): 15 s on 16 vCPUs (AMD EPYC).", "HSE06 DFPT permittivity and Born charges with their ground state, 2 runs (14 atoms): 6.1 min (54 k-points) and 10 min (162 k-points, 200-point k-mesh for the field's response in a reduced basis, 16-point k-mesh for the exact exchange in that response) on 16 vCPUs (AMD EPYC).", "Together these used 4.4 vCPU-hours."]}}